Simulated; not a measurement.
{"formula": "CuIn2PS2", "space_group": "I-4m2", "property": "electronic permittivity and Born charges", "method": {"name": "HSE06 perturbation theory, with the ions held, on the structure from r²SCAN", "program": "dft", "known_error": "In our tests of HSE06 on 19 crystals without moments, the electronic permittivity was typically 2% from the measured one, and at worst 35% too low."}, "notes": ["The indices and the reflectance, at normal incidence, hold well below the gap and above the vibrations, and the polarisability is by Clausius and Mossotti's relation. A single permittivity is a mean over directions, and the single index and the reflectance follow from the mean electronic permittivity. The principal indices are listed lowest first, and the birefringence is their spread.", "Tensors have x along a and y in the plane of a and b, and a Born tensor is that of the atom at its site's listed position, with a row for each direction of the field.", "The structure's stability wasn't tested in HSE06.", "The remaining notes are on the crystal's structure and ground state.", "r²SCAN puts Cu's and Ag's filled d levels too high, so such a compound's gap is typically 0.6 to 1.1 eV too narrow, and can close."], "caution": "Some of these results are doubtful; see the notes after them.", "values": {"electronic_permittivity": 7.62, "refractive_index": 2.76, "principal_refractive_indices": [2.756, 2.756, 2.77], "birefringence": 0.014, "reflectance_below_the_gap": 0.219, "electronic_polarisability_Å3_per_formula_unit": 22.4, "electronic_permittivity_tensor": [[7.6, 0, 0], [0, 7.6, 0], [0, 0, 7.67]], "born_charges_e": [{"site": "Cu", "mean": 0.94, "tensor": [[0.95, 0, 0], [0, 0.95, 0], [0, 0, 0.94]]}, {"site": "In", "mean": 2.74, "tensor": [[2.82, 0, 0], [0, 2.79, 0], [0, 0, 2.59]]}, {"site": "P", "mean": -2.33, "tensor": [[-2.35, 0, 0], [0, -2.35, 0], [0, 0, -2.27]]}, {"site": "S", "mean": -2.04, "tensor": [[-1.43, 0, 0], [0, -2.78, 0], [0, 0, -1.93]]}]}, "structure": {"cell": {"a": 4.039, "c": 16.707}, "sites": [["Cu", "2a", 0, 0, 0], ["In", "4e", 0, 0, 0.3409], ["P", "2c", 0, 0.5, 0.25], ["S", "4f", 0, 0.5, 0.5699]], "relaxed_in": "r²SCAN", "starting_structure": "a calculated one, made by putting other elements into a structure from the Materials Project or the Crystallography Open Database and relaxing it with the learned potential PET-OMat"}, "ground_state": {"method": "r²SCAN", "program": "dft", "energy_above_hull_meV_per_atom": 16, "magnetic_order": "none"}, "notes_on_the_results": {"notes": ["Where the gap without exact exchange is narrow or closed, as it is here, HSE06's electronic permittivity can be far off."]}, "run_times": {"this_property": ["HSE06 single point (6 atoms, 64 k-points): 12 s on 16 vCPUs (AMD EPYC).", "HSE06 DFPT permittivity and Born charges with their ground state (6 atoms, 64 k-points): 11 min on 16 vCPUs (AMD EPYC).", "HSE06 DFPT permittivity and Born charges with their ground state (6 atoms, 243 k-points, 864-point k-mesh for the field's response in a reduced basis, 2,592-point k-mesh for the sum of the electric susceptibility, 18-point k-mesh for the exact exchange in that response): 19 min on 32 vCPUs (Intel Xeon).", "Together these used 13 vCPU-hours."]}}